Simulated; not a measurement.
{"formula": "CaNi", "space_group": "Pnma", "property": "optical response and colour of a metal", "method": {"name": "r²SCAN", "program": "dft", "known_error": "In our tests on 21 metals, its reflectance near 633 nm missed the measured one by 4 percentage points in the median, but by 19 to 28 in copper, TiN and AuAl₂, and in an earlier test by 38 in VN."}, "notes": ["The spectrum is that of independent particles, without local fields or spin–orbit coupling. The free electrons' damping isn't calculated, but taken as 0.1 eV. The transitions between bands are smeared by 0.1 eV, and their lifetimes, which would smooth peaks and dips, are left out.", "A reflectance is a flat surface's at normal incidence, and the colour is that of its mirror reflection in daylight. They and ε are means over polarisations. The film is free-standing and has that mean ε, and the sunlight is AM1.5G. The sphere is far smaller than the wavelength, and a value for a range is a mean over photon energy. The dip is the lowest clear local minimum from 390 to 750 nm, and its place is only rough.", "The lowest plasmon is taken as the first energy at which ε₁ rises through zero with an ε₂ under 2, or under 5 if that zero is sharp. The strongest peak of energy loss can lie far higher."], "values": {"unscreened_plasma_energy_of_free_electrons_eV": 2.89, "least_unscreened_plasma_energy_over_polarisations_eV": 2.44, "polarisation_of_plasmon_and_onset": "along b", "lowest_plasmon_eV": 7.38, "interband_onset_eV": null, "reflectance_percent": {"450 nm": 51, "550 nm": 50, "633 nm": 48, "650 nm": 49}, "permittivity_at_633_nm": {"ε1": -0.76, "ε2": 15}, "dip_in_reflectance": {"wavelength_nm": 620, "reflectance_percent": 48}, "interband_ε2": {"0.5 eV": 47, "0.75 eV": 32, "1 eV": 21, "1.25 eV": 23, "1.5 eV": 19, "2 eV": 15, "3 eV": 9.7, "5 eV": 2.9}, "plasmonic_quality_−ε1/ε2_at_633_nm": 0.05, "colour_CIELAB": {"L*": 76, "a*": -1, "b*": -2, "C*": 2}, "sunlight_absorbed_by_an_opaque_piece_percent": 46, "daylight_through_a_10_nm_film_percent": 30, "width_of_hyperbolic_range_eV": 0.0, "absorption_of_a_small_sphere_in_water_um2_per_um3": {"400 to 700 nm": 19, "700 to 1350 nm": 7.0}, "mean_interband_ε2_from_800_to_2500_nm": 27}, "structure": {"cell": {"a": 7.799, "b": 4.061, "c": 5.522}, "sites": [["Ca", "4c", 0.1789, 0.25, 0.1078], ["Ni", "4c", 0.0214, 0.25, 0.5776]], "relaxed_in": "r²SCAN", "starting_structure": "a calculated one from the Alexandria database"}, "ground_state": {"method": "r²SCAN", "program": "dft", "energy_above_hull_meV_per_atom": 44, "magnetic_order": "none"}, "notes_on_the_results": {"notes": ["The free electrons' plasma energy is 2.89 eV (2.4 along a, 3.5 along b and 2.6 along c). The plasmon is given for light polarised along b, where the crystal conducts best. That polarisation's ε₁ first rises through zero at 1.22 eV, but with an ε₂ of 22 that is too damped to count as a plasmon. The lowest zero that is sharp, or has little loss, is the plasmon at 7.38 eV. By axis, the lowest plasmons are: none under 8 eV (a zero at 0.39 eV is too damped) along a, 7.38 eV (a zero at 1.22 eV is too damped) along b and none under 8 eV (a zero at 0.89 eV is too damped) along c.", "Up to 8 eV, the mean ε₂ of the transitions between bands has a local peak of 47 at 0.5 eV. For light polarised along b, the ε₂ of the transitions between bands is already over 1 at 0.3 eV, the lowest energy that is looked at, so no onset is given. A clear window, in which it stays under 1 just above the plasmon, is looked for only where the plasmon lies under 5 eV.", "At 633 nm, by axis, ε is 0.00 + 12i along a, −4.9 + 21i along b and 2.6 + 11i along c. Depending on the polarisation, it reflects 46% along a, 59% along b and 40% along c, a contrast of 20 points by the unrounded values.", "Between 0.5 and 5 eV, a small sphere of it in water absorbs with its most prominent peak at 4.92 eV, where its cross-section for each volume is 151 μm² per μm³ and ε is −2.3 + 1.7i for the polarisation that absorbs most. The sphere's plasmon needs ε₁ near −3.5 and a small ε₂.", "From 1.43 eV to 3.01 eV, ε₁ is negative for one polarisation and positive for another, and that is the widest of several such stretches. But to count as hyperbolic it has to be larger in size than ε₂ in both, and no such range is 0.05 eV wide. Within that stretch it comes nearest at 2.52 eV, where ε is −0.52 + 11i along a, −12 + 14i along b and 3.2 + 11i along c.", "The remaining notes are on the crystal's structure and ground state.", "The crystal lies 44 meV per atom above another structure of this formula, one from Alexandria in space group R-3m."]}, "run_times": {"this_property": ["r²SCAN single point with independent-particle optics (8 atoms, 336 k-points, 168-point k-mesh for the optics, 148 bands, k·p interpolation between the k-points): 2.0 min on 4 vCPUs (Intel Xeon)."]}}